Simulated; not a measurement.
{"formula": "BiO(IO3)", "space_group": "Pca2_1", "property": "the gap and the moments in HISS, a hybrid with two range separations", "method": {"name": "a middle-range hybrid, starting from the crystal as relaxed in r²SCAN+rVV10", "program": "dft", "run_in": "HISS", "in_general": "HISS has exact exchange only at middle range (Lucero et al., 2012). Spin–orbit coupling and zero-point motion are left out. Allowing for those, in our tests it usually beat HSE06 in main-group semiconductors above 1.5 eV (tetrahedral ones mostly within 0.3), copper and silver halides, and wide-gap ionic crystals, though there it stays too narrow. Narrower gaps were too wide, and transition-metal oxides' by up to 3 eV. The DFT code gives the levels and the moments, and our own scripts find the band edges among them.", "caveats": ["Spin–orbit coupling, which is left out, may narrow this gap. In our tests on 266 insulators with bismuth, pooled over methods from PBE and r²SCAN to hybrids and G₀W₀, it took 0.45 eV off the gap in the median, and up to 1.7.", "The authors of HISS fitted its three parameters partly to the band gaps of a small set of solids, and this crystal may have been among them."]}, "notes": ["The DFT code calculated the crystal as relaxed in r²SCAN+rVV10, with no atom moved, in HISS, which has exact exchange only at middle range, on PBE: at most 36%, where two electrons are 0.8 Å apart, and none where they meet or are far apart."], "structure": {"cell": {"a": 5.621, "b": 11.016, "c": 5.702}, "sites": [["Bi", "4a", 0.016, 0.1102, 0], ["I", "4a", 0.0021, 0.368, 0.4776], ["O", "4a", 0.1177, 0.2189, 0.3859], ["O", "4a", 0.1531, 0.7017, 0.227], ["O", "4a", 0.2398, 0.001, 0.7359], ["O", "4a", 0.2418, 0.4315, 0.1342]], "relaxed_in": "r²SCAN+rVV10", "starting_structure": "a measured one from the Crystallography Open Database"}, "values": {"band_gap_by_HISS_in_eV": 4.14, "excess_of_the_least_direct_gap_over_the_band_gap_by_HISS_in_eV": 0.26}, "notes_on_the_results": {"notes": ["Band gap (HISS): 4.14 eV, indirect, from a point near k = (0.41, 0.49, 0) to the zone-boundary point k = (0, 0.5, 0). The least direct gap is 4.40 eV, at the zone-boundary point k = (0, 0.5, 0). Spin–orbit coupling, which is left out, may narrow this gap. In our tests on 266 insulators with bismuth, pooled over methods from PBE and r²SCAN to hybrids and G₀W₀, it took 0.45 eV off the gap in the median, and up to 1.7. r²SCAN+rVV10's own gap is 2.77 eV, and its least direct gap is 3.02 eV. Here k is in the reciprocal axes of the conventional cell."]}, "run_times": {"this_calculation": ["HISS single point with band energies (24 atoms, 24 k-points, bands at 7 k-points): 2.7 min on 16 vCPUs (AMD EPYC)."]}}